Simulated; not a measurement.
{"material": "amorphous C₈₀H₂₀ at 2.310 g/cm³", "nominal_atomic_percent": {"C": 80.0, "H": 20.0}, "how_its_cells_were_made": "Learned potentials (NEPs) cooled 6 melts of about 118 atoms (starting temperature 4000 K) at 140 to 560 K/ps, at the stated density. Of several coolings of each, the amorphous one of lowest energy was annealed by the learned potential PET-MAD. The amorphous ones were 5 from NEP89. VASP, in r²SCAN+rVV10 without spin, then relaxed each glass's atoms at 0 K. Springs hindered gas molecules from forming while it was hot. The density is an input. So fast a quench leaves far more dangling bonds than a real film has, and the composition may really crystallise or unmix.", "remarks": ["Some of these results are doubtful; see the notes after them."], "cells": 5, "density": {"method": "It's an input.", "g_per_cm3": 2.31}, "pressure": {"method": "The static pressure at that density, in r²SCAN+rVV10 by our DFT code.", "known_error": "It was within 1.5 GPa of VASP's in 19 films. It depends on the quench, and isn't a prediction of a deposited film's stress.", "gpa": 7.0}, "thermal_conductivity": {"method": "Calculated by the harmonic theory of Allen and Feldman, in r²SCAN+rVV10 without spin, by our plane-wave PAW DFT code. That relaxed each cell's atoms again at its volume, to 0.003 eV/Å, and found its force constants by perturbation theory, at 500 eV and the k-point (¼, ¼, ¼). They were interpolated to 4×4×4 wavevectors, with the long-ranged forces of the Born charges. Those forces are left out in cells 1, 2 and 5, where the filled and empty levels at that k-point, which may be a defect's, lie within 0.5 eV, and the levels there are smeared by 0.05 eV. A mode's diffusivity sums its couplings to the others by the heat flux, and we gave that sum's delta function a Gaussian's standard deviation of 2.7 to 2.8 meV, which is four spacings of the lower half of the modes. The modes have Bose–Einstein statistics, and the structure is frozen at every temperature. Anharmonicity, the long free paths of sound waves, any electrons' heat and a film's interfaces are left out.", "known_error": "It failed its check, and can read far too low. For 17 films of silicon nitride, silicon and carbon at room temperature, it gave a median 0.7 of the measured value, and 0.4 to 1.0 for eight in ten. It told them apart no better than one constant does. Hydrogenated silicon came out at a third of the measured value, and a bulk diamond-like carbon at under a tenth. Three carbon films read 0.8 to 1.5 at room temperature, and 0.4 to 0.9 at 100 K.", "numerical_tests": "In tests on ten networks' cells, more k-points moved the value at 300 K by 1% or less, and the Born charges' forces by up to 3%. Twice the atoms raised silicon's by 11%. VASP's force constants, with our own sum, agreed within about 1% in one cell.", "cautions": ["Some of these results are doubtful; see the notes after them."], "at_300_k_w_per_m_k": 1.54, "its_standard_error_over_the_cells": 0.03, "by_cell_at_300_k_w_per_m_k": {"1": 1.48, "2": 1.62, "3": 1.52, "4": 1.49, "5": 1.6}, "thermal_diffusivity_at_300_k_mm2_per_s": 0.839, "by_temperature_w_per_m_k": {"100 K": 0.404, "150 K": 0.722, "200 K": 1.03, "250 K": 1.31, "300 K": 1.54, "400 K": 1.9, "500 K": 2.14, "600 K": 2.3}, "notes_on_the_results": {"cautions": ["In every cell, halving or doubling the Gaussian changes the value at 100 K by 21 to 25%."]}}, "minimum_thermal_conductivity": {"method": "Cahill and Pohl's formula, for comparison, with the speeds of sound from Voigt's averages of VASP's r²SCAN+rVV10 elastic constants. For those a learned potential proposed how the ions follow a strain.", "known_error": "For 17 films, the value at 300 K was a median 0.75 of the measured one, and 0.55 to 1.5 for eight in ten. It told them apart no better than one constant does.", "longitudinal_and_transverse_speeds_km_per_s": [12.2, 7.12], "at_300_k_w_per_m_k": 1.9, "at_high_temperature_w_per_m_k": 4.0}, "thermodynamics": {"method": "Our harmonic sums over the same r²SCAN+rVV10 modes of our DFT code, at constant volume.", "known_error": "They weren't checked against measurements. They leave out anharmonicity, expansion, the glass transition and the configurational entropy.", "heat_capacity_j_per_g_k": {"100 K": 0.122, "150 K": 0.268, "200 K": 0.438, "250 K": 0.618, "300 K": 0.796, "400 K": 1.12, "500 K": 1.39, "600 K": 1.6}, "vibrational_entropy_at_300_k_j_per_k_and_mole_of_atoms": 4.63, "zero_point_energy_mev_per_atom": 198.0}, "vibrations": {"method": "Our sums over the same harmonic r²SCAN+rVV10 modes and Allen–Feldman diffusivities of our DFT code, with the cells pooled. A participation ratio is 1 where all atoms share a mode's energy equally.", "known_error": "They weren't checked against measurements. In four cells of various glasses, VASP's wavenumbers agreed within about 5 cm⁻¹ (root mean square). So small a cell describes the lowest band poorly, and overstates a localised mode's participation ratio.", "columns": ["per cent of the modes", "their mean diffusivity in mm²/s", "per cent of the conductivity at 300 K", "their mean participation ratio at Γ", "per cent of the infrared intensity at Γ, by the Born charges of cells 3 and 4"], "by_wavenumber_per_cm": {"0 to 200": [2.6, 2.001, 18.7, 0.38, 0.4], "200 to 400": [9.4, 1.034, 31.0, 0.4, 3.3], "400 to 600": [12.6, 0.83, 25.2, 0.45, 7.5], "600 to 800": [14.9, 0.667, 16.1, 0.44, 11.4], "800 to 1000": [12.6, 0.48, 6.1, 0.36, 8.4], "1000 to 1200": [13.0, 0.298, 2.2, 0.3, 10.2], "1200 to 1400": [15.5, 0.136, 0.7, 0.23, 22.7], "1400 to 1600": [9.4, 0.063, 0.1, 0.13, 21.7], "1600 to 1800": [3.4, 0.017, 0.0, 0.04, 9.3], "2000 to 2200": [0.1, 0.0, 0.0, 0.02, 0.1], "2800 to 3000": [0.9, 0.002, 0.0, 0.01, 0.8], "3000 to 3200": [4.3, 0.002, 0.0, 0.01, 2.1], "3200 to 3400": [1.5, 0.002, 0.0, 0.01, 2.2]}}, "notes_on_the_results": {"remarks": ["1 of the 6 melts ended with crystallites or stacked layers, and is left out."]}, "run_times": ["r²SCAN+rVV10 relaxation, perturbation theory and Allen–Feldman sums in our DFT code, 3 runs (119 atoms): 451 to 475 s each on 16 vCPUs (AMD EPYC).", "r²SCAN+rVV10 relaxation, perturbation theory with a field and Allen–Feldman sums in our DFT code, 2 runs (113 to 118 atoms): 512 to 564 s each on 16 vCPUs (AMD EPYC)."]}